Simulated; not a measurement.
{"formula": "CaTaBO5", "space_group": "C2/c", "property": "band gap", "method": {"name": "HSE06, without phonons or spin–orbit coupling, but for the values that name the coupling", "program": "dft"}, "notes": ["HSE06's band edges were sought on its k-mesh, at points where the ground state's bands lie at or near their edges, and where its own levels pointed to a narrower gap. So a place that symmetry doesn't fix is usually taken from those bands, and is only rough.", "The change that spin–orbit coupling makes to the gap is from HSE06 made self-consistent with it.", "Coordinates of k are in the reciprocal axes of the conventional cell."], "structure": {"cell": {"a": 6.432, "b": 8.408, "c": 7.173, "beta": 114.37}, "sites": [["Ca", "4e", 0, 0.3428, 0.25], ["Ta", "4a", 0, 0, 0], ["B", "4e", 0, 0.6833, 0.25], ["O", "4e", 0, 0.0818, 0.25], ["O", "8f", 0.0958, 0.2146, 0.6321], ["O", "8f", 0.1786, 0.4246, 0.8969]], "relaxed_in": "r²SCAN", "starting_structure": "a calculated one from the Alexandria database"}, "values": {"band_gap_eV": 4.92, "gap_type": "indirect", "valence_top_at": "near k = (0.29, 0, −0.09)", "conduction_bottom_at": "Γ", "least_direct_gap_eV": 4.96, "least_direct_gap_at": "Γ", "band_gap_with_spin_orbit_eV": 4.89, "least_direct_gap_with_spin_orbit_eV": 4.93}, "ground_state": {"method": "r²SCAN", "program": "dft", "energy_above_hull_meV_per_atom": 89, "band_gap_eV": 3.82, "band_gap_with_spin_orbit_eV": 3.79, "magnetic_order": "none"}, "notes_on_the_results": {"notes": ["At their nearest, the two edges' k-points lie 0.28 Å⁻¹ apart."], "on_the_method": {"known_error": "In our tests on 35 oxides of early transition metals to which it gave over 4 eV, HSE06's gap was always wider than the measured one, mostly an edge of absorption, by 1.0 eV on average."}}, "run_times": {"this_property": ["HSE06 single point with band energies, 2 runs (16 atoms): 10 s (24 k-points, bands at 1 k-point) and 13 s (30 k-points, bands at 4 k-points) on 16 vCPUs (AMD EPYC).", "HSE06+SOC single point with band energies (16 atoms, 24 k-points, bands at 1 k-point): 57 s on 16 vCPUs (AMD EPYC).", "Together these used 21 vCPU-minutes."]}}